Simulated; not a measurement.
{"formula": "K2NaUSe4", "space_group": "P2/m", "property": "effective masses", "method": {"name": "r²SCAN+rVV10 without spin–orbit coupling or phonons, as the bare bands' conductivity masses, averaged over each edge's carriers at 300 K", "program": "The DFT code and BoltzTraP2 26.3.1"}, "notes": ["A carrier's mass is the harmonic mean over directions.", "The distance to the next band is the least at one k-point, among the states within 0.1 eV of the edge.", "The moments are held in their order, which a real crystal may have lost at 300 K. Another order, even of nearly the same energy, can halve or double a heavy mass.", "Values are capped at 50 mₑ. A heavier mass is only rough, and the interpolation's noise can make it far too light.", "In reality an actinide's 5f bands are much changed by spin–orbit coupling and by correlation, which are left out, so the figures for any edge that is made of them are only a rough guide.", "The remaining notes are on the crystal's structure and ground state.", "A partly filled 5f shell has several states in r²SCAN, and a calculation can end in one that is up to 0.1 eV per atom above the lowest, with another gap and another ranking of the magnetic orders.", "The ground state's moments on uranium are the spins alone, without the orbital moments that spin–orbit coupling brings. The real moments on uranium, and their order, may be quite different, or they may vanish.", "r²SCAN puts the filled 5f levels of uranium too high and the empty ones too low, so the real gap may be much wider than r²SCAN's.", "With spin–orbit coupling a gap in r²SCAN+rVV10 is usually too narrow, so it needn't be nearer the real one than the gap without.", "r²SCAN+rVV10 can choose the wrong magnetic order, or give one to a crystal that really has none."], "caution": "Some of these results are doubtful; see the notes after them.", "structure": {"cell": {"a": 7.282, "b": 4.275, "c": 7.813, "beta": 107.68}, "sites": [["K", "1a", 0, 0, 0], ["K", "1e", 0.5, 0.5, 0], ["Na", "1f", 0, 0.5, 0.5], ["U", "1g", 0.5, 0, 0.5], ["Se", "2m", 0.2664, 0, 0.7056], ["Se", "2n", 0.2826, 0.5, 0.2971]], "relaxed_in": "r²SCAN+rVV10", "starting_structure": "a calculated one from the Alexandria database"}, "values": {"electron_mass_mₑ": 8.9, "electron_masses_by_direction_mₑ": {"along b": 3.3, "at 9° from the normal to the bc plane": 35, "at 9° from c": "over 50"}, "electron_density_of_states_mass_mₑ": 9.2, "effective_density_of_conduction_states_at_300_K_per_cm3": 7e+20, "distance_to_the_next_conduction_band_of_its_spin_eV": 0.0, "hole_mass_mₑ": 2.7, "hole_masses_by_direction_mₑ": {"normal to the ab plane": 2.2, "along b": 2.2, "along a": 5.3}, "hole_density_of_states_mass_mₑ": 3.6, "effective_density_of_valence_states_at_300_K_per_cm3": 1.7e+20, "distance_to_the_next_valence_band_of_its_spin_eV": 0.06}, "ground_state": {"method": "r²SCAN+rVV10", "program": "dft", "energy_above_hull_meV_per_atom": 17, "magnetic_order": "antiferromagnetic"}, "notes_on_the_results": {"notes": ["Electrons: 3.34 mₑ along b, 35.0 at 9° from the normal to the bc plane and 94 at 9° from c, with a harmonic mean of 8.87. Their density-of-states mass, with all bands and valleys, is 9.21 mₑ. At the edge's own wavevector, the next band of its spin lies 0.32 eV higher. Among the states within 0.1 eV of the edge, that vertical distance falls to zero.", "The gap of these bands, 0.95 eV, is well under HSE06's, 1.80, so their edges may be other states than the real ones, or have other shapes.", "The magnetic cell is twice as large as the crystal's primitive cell. That folds the bands, so the next band can be the same one, brought from another wavevector."], "on_the_method": {"known_error": "We have no test on magnets or on bands as narrow as its electrons', whose masses depend strongly on the functional, and whose real carriers often hop as small polarons."}}, "run_times": {"this_property": ["r²SCAN+rVV10 single point with band energies, 6 runs (16 atoms, 90 k-points, spin-polarised): from 40 s (bands at 40 k-points) to 2.8 min (bands at 320 k-points) on 16 vCPUs, summing to 9.3 min.", "BoltzTraP2, band interpolation and Boltzmann transport (16 atoms, 14 bands, 540 irreducible k-points): 7 s on 4 vCPUs (AMD EPYC).", "Together these used 2.5 vCPU-hours."]}}